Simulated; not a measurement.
{"formula": "RbCa2NpO6", "space_group": "R3", "property": "Bader charges", "method": {"name": "r²SCAN, with Bader's analysis of the density", "program": "our DFT code", "known_error": "In our tests on over 100 crystals, our DFT code's and VASP's mean charges of an element differed by 0.01 e in the median, and by about 0.3 e at most, in perchlorates, where our DFT code's match a calculation with all the electrons."}, "notes": ["Sites are numbered by element in the order of the structure's list, and are given only where an element's atoms differ by 0.05 e or more.", "A Bader charge is not an oxidation state: in a salt it's usually smaller, and in an alloy it also counts how the atoms share the space.", "Our own script averages the atoms' charges, and gives any maximum of the density on a bond between two like atoms of a non-metal or metalloid to those atoms.", "The values leave out spin–orbit coupling.", "The remaining notes are on the crystal's structure and ground state.", "Where empty 5f levels set the gap, that in r²SCAN can be far narrower than a hybrid functional's, and we haven't tested it against measurement.", "With spin–orbit coupling a gap in r²SCAN is usually too narrow, so it needn't be nearer the real one than the gap without."], "values": {"mean_charges_e": {"Rb": 0.85, "Ca": 1.61, "Np": 2.87, "O": -1.16}, "charges_of_unlike_sites_e": {"O1": -1.18, "O2": -1.13}, "mean_basin_volumes_Å3": {"Rb": 24.0, "Ca": 12.5, "Np": 13.7, "O": 16.8}}, "structure": {"cell": {"a": 5.948, "c": 16.008}, "sites": [["Rb", "3a", 0, 0, 0], ["Ca", "3a", 0, 0, 0.2146], ["Ca", "3a", 0, 0, 0.7372], ["Np", "3a", 0, 0, 0.5344], ["O", "9b", 0.0051, 0.3001, 0.4705], ["O", "9b", 0.1139, 0.7332, 0.281]], "relaxed_in": "r²SCAN", "starting_structure": "a calculated one from the Alexandria database"}, "ground_state": {"method": "r²SCAN", "program": "our DFT code", "energy_above_hull_meV_per_atom": 92, "magnetic_order": "none"}, "run_times": {"this_property": ["Our DFT code, r²SCAN single point with Bader charges (10 atoms, 320 k-points): 37 s on 4 vCPUs (Intel Xeon)."]}}